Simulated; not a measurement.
{"formula": "HfZrO4", "space_group": "P2_1", "property": "a dopant's or impurity's charge states, levels and formation energy", "of": {"defect": "Ta on Hf's site"}, "series": ["Guests on Hf's site in HfZrO4 (P2_1)", "Ta on Hf's site in different crystals"], "results": {"r²SCAN": {"method": {"name": "r²SCAN supercell at one k-point, searched from several starting structures in PBEsol, corrected for its size, and set against HSE06's band edges, with the energies of the states that are stable or nearly so from a larger supercell of 192 atoms", "program": "VASP 6.6.1 for the supercells and the alignment of the band edges, and our DFT code for the host's permittivities, gap in HSE06 and competing phases, with our own scripts for the search, the relaxations and the size correction", "known_error": "As it's run here, against 33 measured levels of 4d and 5d metals on a site (21 in Si or Ge), this method was 0.18 eV off on average, or 14% of the gap (35% at worst), and mostly too high, where guessing mid-gap is 26% off. Any that it didn't find in the gap (5) count as at its edge. That passed our mark. As it's run here, 16 levels of single donors were 0.12 eV from measured ones on average, or 39% of their mean depth. It gave no value for 4 more, which may be the harder ones. The tests of the method as it's run here weren't blind: the calculation, and our rules for which values count, were refined after results on those cases had been seen, though nothing was fitted to them. With earlier builds and no larger supercell, a blind test missed our pass mark on 20 donors, whose depths were 0.15 eV from measured ones on average (75% of the mean depth). Formation energies were checked only for 8 interstitial 3d metals in Si, and were 0.43 eV (16%) from measured ones on average, and mostly too low.", "formation_energies": "They are VASP's, all lowered by 0.35 eV, which is our DFT code's difference from it on single points at a charge of +1, each with its own elements. That is because VASP's PAW files here are lighter. At a charge of −5 the shifted energy still lies about 0.17 eV below our DFT code's. The codes' difference can change with the guest's valence and bonds, so at another charge most of that shift may not apply."}, "values": {"host_band_gap_in_HSE06_eV": 5.71, "stable_charges": [1, 0, -1, -2, -3, -5], "further_charges_may_be_stable": true, "transition_levels": [{"charges": "+1/0", "above_valence_band_eV": 4.6, "below_conduction_band_eV": 1.11}, {"charges": "0/-1", "above_valence_band_eV": 4.91, "below_conduction_band_eV": 0.8}, {"charges": "-1/-2", "above_valence_band_eV": 5.0, "below_conduction_band_eV": 0.71}, {"charges": "-2/-3", "above_valence_band_eV": 5.03, "below_conduction_band_eV": 0.68}, {"charges": "-3/-5", "above_valence_band_eV": 5.25, "below_conduction_band_eV": 0.46}], "formation_energy_with_fermi_level_at_valence_band_top_eV": {"+1": -3.9, "0": 0.7, "-1": 5.61, "-2": 10.61, "-3": 15.63, "-4": 20.9, "-5": 26.13}, "formation_energy_with_fermi_level_in_mid_gap_eV": -1.05, "growth_for_these_energies": {"favours_the_defect": "most", "chemical_potentials_from_elements_at_0_K_eV": {"Ta": -0.09, "Hf": -2.83}, "in_equilibrium_with": ["the phases into which the crystal would decompose, in its place", "solid Ta₄O₅ (structure by analogy)", "solid Ta₂O₅ (structure by analogy)", "solid HfO₂ from the Materials Project"]}, "unpaired_electrons": {"+1": 0, "0": 1, "-1": 2, "-2": 1, "-3": 0, "-5": 0}, "capture_of_a_carrier": {"charge_before": 0, "captures": "hole", "zero_phonon_line_eV": 4.6, "relaxation_energy_eV": 0.77, "mean_phonon_energy_meV": 76, "huang_rhys_factor": 10.1, "classical_barrier_to_nonradiative_capture_eV": 4.75, "emission_peak_if_radiative_eV": 3.83, "emission_width_at_300_K_eV": 0.6}}, "bader_charges": {"method": "Bader's partition of r²SCAN's density in our DFT code, on VASP's structures and spins, in units of e. They are usually much smaller than formal charges.", "by_the_cell's_charge": {"+1": {"guest": 3.05, "atom_that_it_replaces": 2.74, "nearest_neighbours": [{"element": "O", "count": 7, "mean_charge": -1.33, "in_the_perfect_crystal": -1.36}]}, "0": {"guest": 2.69, "atom_that_it_replaces": 2.74, "nearest_neighbours": [{"element": "O", "count": 7, "mean_charge": -1.34, "in_the_perfect_crystal": -1.36}]}, "−1": {"guest": 2.35, "atom_that_it_replaces": 2.74, "nearest_neighbours": [{"element": "O", "count": 7, "mean_charge": -1.36, "in_the_perfect_crystal": -1.36}]}, "−2": {"guest": 1.98, "atom_that_it_replaces": 2.74, "nearest_neighbours": [{"element": "O", "count": 6, "mean_charge": -1.35, "in_the_perfect_crystal": -1.36}]}, "−3": {"guest": 1.85, "atom_that_it_replaces": 2.74, "nearest_neighbours": [{"element": "O", "count": 5, "mean_charge": -1.35, "in_the_perfect_crystal": -1.36}]}, "−5": {"guest": 1.28, "atom_that_it_replaces": 2.74, "nearest_neighbours": [{"element": "O", "count": 5, "mean_charge": -1.35, "in_the_perfect_crystal": -1.36}]}}}, "second_code": {"method": "Our DFT code repeated the stable states in r²SCAN as single points on VASP's structures and spins, with its own PAW files and its own energies of the elements. It then searched each for a lower electronic state, with the spin free and the atoms held. The structures, the band edges, any change in a larger supercell and any hydrogen-like estimate are taken from the first calculation, so those aren't checked.", "levels_above_valence_band": {"(+1/0)": {"VASP_eV": 4.6, "dft_eV": 4.66, "difference_as_percent_of_the_gap": 1.0}, "(0/−1)": {"VASP_eV": 4.91, "dft_eV": 4.95, "difference_as_percent_of_the_gap": 0.8}, "(−1/−2)": {"VASP_eV": 5.0, "dft_eV": 5.01, "difference_as_percent_of_the_gap": 0.2}, "(−2/−3)": {"VASP_eV": 5.03, "dft_eV": 5.08, "difference_as_percent_of_the_gap": 0.9}, "(−3/−5)": {"VASP_eV": 5.25, "dft_eV": 5.25, "difference_as_percent_of_the_gap": 0.1}}, "formation_energy_from_the_elements_in_mid_gap": {"dft_eV": 1.69, "difference_as_percent": -17.2}, "search_by_charge": {"+1": "It found no state more than 0.05 eV lower.", "0": "It found no state more than 0.05 eV lower.", "−1": "It found no state more than 0.05 eV lower.", "−2": "It found no state more than 0.05 eV lower.", "−3": "It found no state more than 0.05 eV lower.", "−5": "It found no state more than 0.05 eV lower."}}, "g0w0": {"method": "Our DFT code ran G₀W₀ from r²SCAN, without spin–orbit coupling, on the host's own cell, with a k-mesh of 3×3×3, and on the defect's closed shells, with the supercell's 96 sites and one k-point. A closed shell's quasiparticle gives the level with the atoms held, and our own code corrects that for the cell's size, taking its charge as a point. VASP's energy of the relaxation that follows is added where an electron leaves, and subtracted where one arrives. A level that takes several electrons at once is the mean of its steps. These levels weren't converged in the cell's size or checked against measurements, and a d or f level can depend strongly on the functional from which G₀W₀ starts.", "host's_gap_eV": 6.01, "levels": {"(+1/0)": {"r²SCAN's_level_as_percent_of_HSE06's_gap": 81, "G₀W₀'s_level_above_its_valence_band_eV": 4.81, "as_percent_of_its_gap": 80, "steps": [{"from_charge": 1, "to_charge": 0, "G₀W₀'s_level_with_the_atoms_held_eV": 5.41, "r²SCAN's_relaxation_energy_eV": 0.6}]}, "(−2/−3)": {"r²SCAN's_level_as_percent_of_HSE06's_gap": 88, "G₀W₀'s_level_above_its_valence_band_eV": 5.13, "as_percent_of_its_gap": 85, "steps": [{"from_charge": -3, "to_charge": -2, "G₀W₀'s_level_with_the_atoms_held_eV": 3.94, "r²SCAN's_relaxation_energy_eV": 1.17, "change_in_a_larger_supercell_eV": 0.01}]}, "(−3/−5)": {"r²SCAN's_level_as_percent_of_HSE06's_gap": 92, "G₀W₀'s_level_above_its_valence_band_eV": 5.45, "as_percent_of_its_gap": 91, "steps": [{"from_charge": -3, "to_charge": -4, "G₀W₀'s_level_with_the_atoms_held_eV": 6.11, "r²SCAN's_relaxation_energy_eV": 0.48, "change_in_a_larger_supercell_eV": -0.1}, {"from_charge": -5, "to_charge": -4, "G₀W₀'s_level_with_the_atoms_held_eV": 4.44, "r²SCAN's_relaxation_energy_eV": 0.85, "change_in_a_larger_supercell_eV": 0.07}]}}}}, "HSE06": {"method": {"name": "HSE06 supercell at one k-point, with the atoms relaxed from where r²SCAN left them after a search in PBEsol, and corrected for its size, with r²SCAN's changes of energy in a larger supercell of 192 atoms", "program": "Our DFT code, after the semilocal runs in VASP 6.6.1, with our own scripts for the search, the relaxations and the size correction", "known_error": "As it's run here, against 33 measured levels of 4d and 5d metals on a site (21 in Si or Ge), this method was 0.12 eV off on average, or 10% of the gap (32% at worst), and mostly too high, where guessing mid-gap is 26% off. Any that it didn't find in the gap (6) count as at its edge. That passed our mark. As it's run here, 19 levels of single donors were 0.10 eV from measured ones on average, or 32% of their mean depth. It gave no value for 1 more, which may be the harder ones. The tests of the method as it's run here weren't blind: the calculation, and our rules for which values count, were refined after results on those cases had been seen, though nothing was fitted to them. With an earlier build of VASP, no larger supercell and the atoms held, a blind test missed our pass mark on 20 donors, whose depths were 0.13 eV from measured ones on average (59% of the mean depth)."}, "values": {"host_band_gap_eV": 5.74, "stable_charges": [1, 0, -1, -2, -3, -4, -5], "further_charges_may_be_stable": true, "transition_levels": [{"charges": "+1/0", "above_valence_band_eV": 4.67, "below_conduction_band_eV": 1.06}, {"charges": "0/-1", "above_valence_band_eV": 5.08, "below_conduction_band_eV": 0.66}, {"charges": "-1/-2", "above_valence_band_eV": 5.08, "below_conduction_band_eV": 0.66}, {"charges": "-2/-3", "above_valence_band_eV": 5.24, "below_conduction_band_eV": 0.5}, {"charges": "-3/-4", "above_valence_band_eV": 5.25, "below_conduction_band_eV": 0.49}, {"charges": "-4/-5", "above_valence_band_eV": 5.43, "below_conduction_band_eV": 0.31}], "capture_of_a_carrier": {"charge_before": 0, "captures": "hole", "zero_phonon_line_eV": 4.67, "relaxation_energy_eV": 0.89, "mean_phonon_energy_meV": 78, "huang_rhys_factor": 11.4, "classical_barrier_to_nonradiative_capture_eV": 4.04, "emission_peak_if_radiative_eV": 3.79, "emission_width_at_300_K_eV": 0.65}}}, "DD-RSH-CAM": {"method": {"name": "DD-RSH-CAM supercell at one k-point, with the atoms relaxed from where r²SCAN left them after a search in PBEsol, and corrected for its size, with r²SCAN's changes of energy in a larger supercell of 192 atoms", "program": "Our DFT code, after the semilocal runs in VASP 6.6.1, with our own scripts for the search, the relaxations and the size correction", "known_error": "As it's run here, against 31 measured levels of 4d and 5d metals on a site (21 in Si or Ge), this method was 0.17 eV off on average, or 13% of the gap (32% at worst), and mostly too high, where guessing mid-gap is 25% off. Any that it didn't find in the gap (6) count as at its edge. That passed our mark. It gave no value for 2 more. As it's run here, 20 levels of single donors were 0.15 eV from measured ones on average, or 50% of their mean depth, and mostly too deep. The tests of the method as it's run here weren't blind: the calculation, and our rules for which values count, were refined after results on those cases had been seen, though nothing was fitted to them. With an earlier build of VASP, no larger supercell and the atoms held, a blind test missed our pass mark on 17 donors, whose depths were 0.19 eV from measured ones on average (79% of the mean depth)."}, "values": {"host_band_gap_eV": 6.72, "stable_charges": [1, 0, -1, -2, -4, -5], "further_charges_may_be_stable": true, "transition_levels": [{"charges": "+1/0", "above_valence_band_eV": 5.28, "below_conduction_band_eV": 1.44}, {"charges": "0/-1", "above_valence_band_eV": 5.68, "below_conduction_band_eV": 1.05}, {"charges": "-1/-2", "above_valence_band_eV": 5.8, "below_conduction_band_eV": 0.92}, {"charges": "-2/-4", "above_valence_band_eV": 5.91, "below_conduction_band_eV": 0.81}, {"charges": "-4/-5", "above_valence_band_eV": 6.17, "below_conduction_band_eV": 0.55}], "capture_of_a_carrier": {"charge_before": 0, "captures": "hole", "zero_phonon_line_eV": 5.28, "relaxation_energy_eV": 0.98, "mean_phonon_energy_meV": 79, "huang_rhys_factor": 12.5, "classical_barrier_to_nonradiative_capture_eV": 4.72, "emission_peak_if_radiative_eV": 4.3, "emission_width_at_300_K_eV": 0.69}}}}, "formation_energy_from_the_elements_in_mid_gap": {"about": "The guest comes from its element at 0 K, and any atom that it replaces returns to its own, so no compound limits their chemical potentials. The Fermi level is in the middle of HSE06's gap, and each method has its own lowest charge there. The elements have r²SCAN's structures and magnetic orders in each method, but for weak moments and moves worth under 0.05 eV, and any change that r²SCAN found in a larger supercell is added in each. Unless it's noted otherwise, the r²SCAN and rev-vdW-DF2 values are VASP's, shifted by our DFT code's difference from it on single points in r²SCAN. The HSE06 value comes from the same code and supercells as its levels, with no dispersion forces. The rev-vdW-DF2 value comes from single points in VASP on r²SCAN's structures and spins, at each charge within 0.5 eV of the lowest in r²SCAN. HSE06's and rev-vdW-DF2's formation energies haven't been checked against measurements. HSE06's value rests on elemental Hf and Ta, and a hybrid is poorly suited to a metal with partly filled d bands. The shift of VASP's values is 0.35 eV downwards.", "r²SCAN": {"program": "VASP, shifted towards our DFT code", "charge": 1, "energy_eV": 1.69}, "HSE06": {"program": "our DFT code", "charge": 1, "energy_eV": 1.65, "by_charge_with_fermi_level_at_valence_band_top_eV": {"+1": -1.22, "0": 3.45, "−1": 8.53, "−2": 13.6, "−3": 18.84, "−4": 24.09, "−5": 29.52}}, "rev-vdW-DF2": {"program": "VASP, shifted towards our DFT code", "charge": 1, "energy_eV": 1.64}, "agreement": {"on_the_sign": "they agree", "spread_eV": 0.05, "spread_as_percent_of_the_mean_size": 3}}, "explaining_quantities": {"about": "These are for the first supercell, and the charges that came out stable, except those whose energy is only an estimate. Each functional relaxes from the last one's structure, and stops once it's predicted to gain under 8 meV more (16 in r²SCAN, after its first step), so distances may be a few hundredths of an Å off its own minimum, or still the last one's. One k-point can split bonds that should be equal, by as much as 6% for a soft centre in a narrow gap, and so a splitting of that size doesn't show a real distortion. A guest's move off its site may be false too. Orbitals are Kohn–Sham ones at the supercell's one k-point, which misses the band edges, and count from that functional's own valence-band top with no correction for the cell's charge, so they aren't transition levels. The nearest atoms needn't all be bonded.", "host_band_edges_on_r²SCAN's_structure_with_the_mean_potentials_aligned": {"r²SCAN": {"valence_band_top_eV": 0.0, "conduction_band_bottom_eV": 4.57}, "HSE06": {"valence_band_top_eV": -0.73, "conduction_band_bottom_eV": 4.98}}, "host_static_permittivity_in_r²SCAN_principal_values": [20.5, 24.6, 25.8], "r²SCAN": {"moments_and_shares": "within VASP's atomic spheres", "nearest_atoms_of_the_replaced_atom_Å": {"O": [2.03, 2.11, 2.13, 2.13, 2.14, 2.23, 2.25]}, "by_charge": {"+1": {"no_atom_moved_in_this_functional": true, "nearest_atoms_Å": {"O": [1.93, 2.04, 2.05, 2.06, 2.06, 2.19, 2.2]}, "guest_off_its_site_Å": 0.01, "largest_move_of_a_host_atom_Å": 0.11, "the_cell's_moment_μB": 0, "highest_filled_orbital": {"eV": -0.11, "percent_on_the_guest": 0}, "lowest_empty_orbital": {"eV": 4.14, "percent_on_the_guest": 59}}, "0": {"nearest_atoms_Å": {"O": [2.0, 2.08, 2.1, 2.11, 2.13, 2.19, 2.24]}, "guest_off_its_site_Å": 0.03, "largest_move_of_a_host_atom_Å": 0.06, "the_cell's_moment_μB": 1, "moment_on_the_guest_μB": 0.59, "highest_filled_orbital": {"eV": 3.73, "percent_on_the_guest": 65}, "lowest_empty_orbital": {"eV": 4.28, "percent_on_the_guest": 60}}, "-1": {"nearest_atoms_Å": {"O": [2.08, 2.11, 2.13, 2.15, 2.16, 2.24, 2.27]}, "guest_off_its_site_Å": 0.06, "largest_move_of_a_host_atom_Å": 0.11, "the_cell's_moment_μB": 2, "moment_on_the_guest_μB": 1.09, "highest_filled_orbital": {"eV": 3.93, "percent_on_the_guest": 66}, "lowest_empty_orbital": {"eV": 4.58, "percent_on_the_guest": 1}}, "-2": {"nearest_atoms_Å": {"O": [2.05, 2.07, 2.09, 2.16, 2.17, 2.34, 2.97]}, "guest_off_its_site_Å": 0.51, "largest_move_of_a_host_atom_Å": 0.66, "the_cell's_moment_μB": 1, "moment_on_the_guest_μB": 0.5, "highest_filled_orbital": {"eV": 3.33, "percent_on_the_guest": 55}, "lowest_empty_orbital": {"eV": 4.44, "percent_on_the_guest": 29}}, "-3": {"nearest_atoms_Å": {"O": [1.99, 2.02, 2.04, 2.17, 2.41, 2.53], "Zr": [2.88]}, "guest_off_its_site_Å": 0.6, "largest_move_of_a_host_atom_Å": 0.73, "the_cell's_moment_μB": 0, "highest_filled_orbital": {"eV": 3.16, "percent_on_the_guest": 31}, "lowest_empty_orbital": {"eV": 4.39, "percent_on_the_guest": 37}}, "-5": {"nearest_atoms_Å": {"O": [2.01, 2.14, 2.14, 2.17, 2.31, 3.03], "Zr": [3.0]}, "guest_off_its_site_Å": 0.72, "largest_move_of_a_host_atom_Å": 0.94, "the_cell's_moment_μB": 0, "highest_filled_orbital": {"eV": 3.29, "percent_on_the_guest": 31}, "lowest_empty_orbital": {"eV": 4.32, "percent_on_the_guest": 7}}}}, "HSE06": {"moments_and_shares": "Hirshfeld's and Voronoi's, in our DFT code", "nearest_atoms_of_the_replaced_atom_Å": {"O": [2.04, 2.12, 2.14, 2.14, 2.14, 2.23, 2.26]}, "by_charge": {"+1": {"nearest_atoms_Å": {"O": [1.91, 2.03, 2.04, 2.04, 2.05, 2.19, 2.2]}, "guest_off_its_site_Å": 0.02, "largest_move_of_a_host_atom_Å": 0.13, "the_cell's_moment_μB": 0, "highest_filled_orbital": {"eV": -0.12, "percent_on_the_guest": 0}, "lowest_empty_orbital": {"eV": 5.42, "percent_on_the_guest": 39}}, "0": {"nearest_atoms_Å": {"O": [2.0, 2.09, 2.1, 2.1, 2.14, 2.18, 2.26]}, "guest_off_its_site_Å": 0.03, "largest_move_of_a_host_atom_Å": 0.06, "the_cell's_moment_μB": 1, "moment_on_the_guest_μB": 0.69, "highest_filled_orbital": {"eV": 4.08, "percent_on_the_guest": 57}, "lowest_empty_orbital": {"eV": 5.6, "percent_on_the_guest": 37}}, "-1": {"nearest_atoms_Å": {"O": [2.1, 2.11, 2.16, 2.16, 2.17, 2.23, 2.3]}, "guest_off_its_site_Å": 0.06, "largest_move_of_a_host_atom_Å": 0.11, "the_cell's_moment_μB": 2, "moment_on_the_guest_μB": 1.28, "highest_filled_orbital": {"eV": 4.37, "percent_on_the_guest": 52}, "lowest_empty_orbital": {"eV": 5.77, "percent_on_the_guest": 0}}, "-2": {"nearest_atoms_Å": {"O": [2.05, 2.06, 2.08, 2.15, 2.16, 2.34, 2.97]}, "guest_off_its_site_Å": 0.49, "largest_move_of_a_host_atom_Å": 0.63, "the_cell's_moment_μB": 1, "moment_on_the_guest_μB": 0.6, "highest_filled_orbital": {"eV": 3.88, "percent_on_the_guest": 48}, "lowest_empty_orbital": {"eV": 5.67, "percent_on_the_guest": 18}}, "-3": {"nearest_atoms_Å": {"O": [1.97, 2.0, 2.03, 2.17, 2.44, 2.54], "Zr": [2.87]}, "guest_off_its_site_Å": 0.6, "largest_move_of_a_host_atom_Å": 0.73, "the_cell's_moment_μB": 0, "highest_filled_orbital": {"eV": 3.75, "percent_on_the_guest": 26}, "lowest_empty_orbital": {"eV": 5.63, "percent_on_the_guest": 21}}, "-4": {"nearest_atoms_Å": {"O": [2.06, 2.06, 2.1, 2.22, 2.29, 2.73], "Zr": [3.0]}, "guest_off_its_site_Å": 0.64, "largest_move_of_a_host_atom_Å": 0.75, "the_cell's_moment_μB": 1, "moment_on_the_guest_μB": 0.59, "highest_filled_orbital": {"eV": 3.97, "percent_on_the_guest": 46}, "lowest_empty_orbital": {"eV": 5.51, "percent_on_the_guest": 19}}, "-5": {"nearest_atoms_Å": {"O": [2.0, 2.13, 2.15, 2.16, 2.31, 3.03], "Zr": [2.99]}, "guest_off_its_site_Å": 0.71, "largest_move_of_a_host_atom_Å": 0.94, "the_cell's_moment_μB": 0, "highest_filled_orbital": {"eV": 3.9, "percent_on_the_guest": 26}, "lowest_empty_orbital": {"eV": 5.45, "percent_on_the_guest": 7}}}}, "DD-RSH-CAM": {"moments_and_shares": "Hirshfeld's and Voronoi's, in our DFT code", "nearest_atoms_of_the_replaced_atom_Å": {"O": [2.04, 2.11, 2.12, 2.12, 2.15, 2.24, 2.3]}, "by_charge": {"+1": {"nearest_atoms_Å": {"O": [1.91, 2.01, 2.02, 2.03, 2.07, 2.2, 2.23]}, "guest_off_its_site_Å": 0.02, "largest_move_of_a_host_atom_Å": 0.13, "the_cell's_moment_μB": 0, "highest_filled_orbital": {"eV": -0.11, "percent_on_the_guest": 0}, "lowest_empty_orbital": {"eV": 6.38, "percent_on_the_guest": 40}}, "0": {"nearest_atoms_Å": {"O": [2.0, 2.09, 2.09, 2.1, 2.12, 2.18, 2.28]}, "guest_off_its_site_Å": 0.02, "largest_move_of_a_host_atom_Å": 0.06, "the_cell's_moment_μB": 1, "moment_on_the_guest_μB": 0.71, "highest_filled_orbital": {"eV": 4.23, "percent_on_the_guest": 59}, "lowest_empty_orbital": {"eV": 6.57, "percent_on_the_guest": 39}}, "-1": {"nearest_atoms_Å": {"O": [2.12, 2.12, 2.17, 2.18, 2.18, 2.24, 2.34]}, "guest_off_its_site_Å": 0.05, "largest_move_of_a_host_atom_Å": 0.12, "the_cell's_moment_μB": 2, "moment_on_the_guest_μB": 1.38, "highest_filled_orbital": {"eV": 4.59, "percent_on_the_guest": 58}, "lowest_empty_orbital": {"eV": 6.78, "percent_on_the_guest": 0}}, "-2": {"nearest_atoms_Å": {"O": [2.05, 2.06, 2.1, 2.14, 2.17, 2.34], "Zr": [2.99]}, "guest_off_its_site_Å": 0.48, "largest_move_of_a_host_atom_Å": 0.62, "the_cell's_moment_μB": 1, "moment_on_the_guest_μB": 0.65, "highest_filled_orbital": {"eV": 4.13, "percent_on_the_guest": 51}, "lowest_empty_orbital": {"eV": 6.66, "percent_on_the_guest": 16}}, "-4": {"nearest_atoms_Å": {"O": [2.08, 2.08, 2.09, 2.22, 2.31, 2.65], "Zr": [3.01]}, "guest_off_its_site_Å": 0.61, "largest_move_of_a_host_atom_Å": 0.75, "the_cell's_moment_μB": 1, "moment_on_the_guest_μB": 0.66, "highest_filled_orbital": {"eV": 4.17, "percent_on_the_guest": 50}, "lowest_empty_orbital": {"eV": 6.47, "percent_on_the_guest": 19}}, "-5": {"nearest_atoms_Å": {"O": [2.0, 2.12, 2.15, 2.16, 2.32, 2.98], "Zr": [3.0]}, "guest_off_its_site_Å": 0.68, "largest_move_of_a_host_atom_Å": 0.96, "the_cell's_moment_μB": 0, "highest_filled_orbital": {"eV": 4.27, "percent_on_the_guest": 27}, "lowest_empty_orbital": {"eV": 6.4, "percent_on_the_guest": 8}}}}}, "structure": {"host": {"relaxed_in": "r²SCAN", "relaxed_by": "our DFT code", "cell": {"a": 5.051, "b": 5.078, "c": 5.266, "beta": 90.03}, "sites": [["Hf", "2a", 0.2324, 0, 0.032], ["Zr", "2a", 0.234, 0.501, 0.4687], ["O", "2a", 0.0368, 0.2497, 0.7328], ["O", "2a", 0.0386, 0.7501, 0.7708], ["O", "2a", 0.428, 0.1385, 0.3663], ["O", "2a", 0.4337, 0.6431, 0.1328]], "starting_structure": "an ordered model of a disordered alloy, made by putting other elements into a structure from the Materials Project or the Crystallography Open Database and relaxing it with the learned potential PET-OMat"}, "defect_in_r²SCAN": {"supercell_vectors_Å": [[-0.005, 0.0, 10.532], [10.099, 0.0, 5.265], [-0.002, 10.155, 5.266]], "the_16_nearest_atoms_from_the_guest_by_charge_Å": {"+1": [["O", 1.59, 0.68, -0.84], ["O", -0.94, -1.24, -1.32], ["O", -1.32, 1.23, 0.97], ["O", 0.94, 0.64, 1.71], ["O", 1.01, -1.73, 0.48], ["O", -0.94, 1.23, -1.55], ["O", -1.33, -1.25, 1.22], ["O", 1.74, -1.86, -2.12], ["Zr", 0.01, 2.54, 2.3], ["Zr", 0.01, -2.54, 2.3], ["O", 1.03, 3.25, 0.53], ["Hf", -2.36, 2.54, -0.35], ["Hf", -2.35, -2.55, -0.34], ["Zr", -2.36, 0.0, -2.64], ["Zr", -2.37, -0.02, 2.64], ["O", -3.36, 0.73, -0.88]], "0": [["O", 1.64, 0.69, -0.9], ["O", 0.95, 0.65, 1.73], ["O", -0.94, -1.26, -1.39], ["O", 1.05, -1.76, 0.5], ["O", -1.41, 1.23, 1.03], ["O", -1.33, -1.27, 1.2], ["O", -0.97, 1.25, -1.58], ["O", 1.75, -1.87, -2.13], ["Zr", 0.02, 2.51, 2.25], ["Zr", 0.03, -2.54, 2.27], ["Hf", -2.34, 2.52, -0.36], ["Hf", -2.33, -2.55, -0.37], ["O", 1.06, 3.29, 0.51], ["Zr", -2.36, -0.01, 2.61], ["Zr", -2.34, 0.0, -2.66], ["O", -3.37, 0.73, -0.9]], "-1": [["O", 1.71, 0.75, -0.93], ["O", 1.06, -1.76, 0.48], ["O", 1.04, 0.75, 1.71], ["O", -0.92, -1.29, -1.46], ["O", -1.42, 1.25, 1.04], ["O", -1.4, -1.32, 1.14], ["O", -0.96, 1.28, -1.61], ["O", 1.77, -1.85, -2.16], ["Zr", 0.04, -2.51, 2.22], ["Zr", 0.06, 2.52, 2.22], ["Hf", -2.3, 2.53, -0.38], ["Hf", -2.31, -2.53, -0.4], ["Zr", -2.32, 0.01, 2.58], ["Zr", -2.31, 0.01, -2.66], ["O", 1.11, 3.35, 0.49], ["O", -3.36, 0.75, -0.92]], "-2": [["O", 1.41, 0.78, -1.26], ["O", 0.7, -1.95, -0.02], ["O", 1.02, 1.42, 1.13], ["O", -1.5, 1.43, 0.63], ["O", -1.69, -1.12, 0.76], ["O", -1.16, -1.02, -1.76], ["O", -1.36, 1.58, -2.11], ["Zr", -0.23, -2.31, 1.87], ["Zr", 2.25, 0.06, 2.11], ["Zr", -2.56, 0.2, 2.19], ["Zr", -0.26, 2.85, 1.86], ["O", 1.54, -1.71, -2.56], ["Hf", -2.56, -2.32, -0.77], ["Hf", 2.51, -2.42, -0.79], ["Hf", 2.35, 2.62, -0.66], ["O", 1.56, -1.82, 2.74]], "-3": [["O", 1.07, 1.5, -0.75], ["O", 0.53, -1.79, 0.79], ["O", -1.42, -1.04, -1.02], ["O", 0.61, 0.92, 1.87], ["O", -1.41, 1.5, -1.26], ["O", -1.74, -0.98, 1.55], ["Zr", 2.02, 0.05, -2.05], ["O", -1.9, 1.65, 1.49], ["Hf", 2.34, -2.24, -0.03], ["O", 1.67, -2.14, -1.98], ["Zr", -0.33, -2.21, -2.57], ["Zr", -0.42, -2.24, 2.65], ["Hf", -2.74, -2.25, 0.05], ["O", 0.67, 1.11, -3.31], ["Zr", -2.77, 0.31, -2.31], ["Zr", 2.28, 0.33, 2.91]], "-5": [["O", 0.96, 1.5, -0.92], ["O", 0.18, -2.12, 0.21], ["O", 0.45, 1.41, 1.56], ["O", -1.54, -0.76, -1.32], ["O", -1.83, -0.75, 1.19], ["Zr", 1.88, 0.2, -2.33], ["O", -2.08, 1.88, 1.15], ["Hf", 2.17, -2.12, -0.32], ["O", -1.7, 1.88, -1.73], ["Zr", -0.47, -2.06, 2.23], ["Zr", 1.95, 0.31, 2.43], ["O", 1.58, -2.02, -2.32], ["Zr", -0.45, -1.99, -2.83], ["Hf", -2.84, -2.02, -0.28], ["O", 3.28, -0.82, 1.25], ["O", 3.15, 1.76, 0.97]]}}}, "notes": {"on all the methods": ["Charges from +1 to −5 were calculated, in a supercell of 96 atoms whose images lie 10.5 Å apart. There, at one mean-value k-point, away from Γ, VASP relaxed 139 defect structures with PBEsol, and then, with r²SCAN, the best at each charge that the defect held. A relaxation stops, often at its first step in the second functional, once it is predicted to gain under 4 meV more in the first or 8 meV in the second (16 after its first step), and that gain is counted. One that runs out of steps may have up to 50 meV left. The size correction (after Kumagai and Oba) uses a static permittivity of 20 to 26 by axis. Of the structures in PBEsol, 60 began from random distortions, at charges of +1, 0, −1, −2, −3, −4 and −5, and 17 of these came to no usable end. Where PBEsol left other forms near the best there, the lowest few were relaxed in r²SCAN too. Last, seven in PBEsol began from the best structure of a nearby charge. That stage, with its finds carried to nearby charges, lowered the first supercell's own state by 0.35 eV at −2. Since the first supercell's size can decide between close structures, three more of them, at charges of −2 and −3, were relaxed in r²SCAN in a larger one too. So were three that came of relaxing a winner's structure at a nearby charge in the first supercell, at charges of −2, −4 and −5. For the charge −3 such a structure lies 0.13 eV (2% of HSE06's gap) below the earlier choice there, and 0.06 eV below it in the first supercell. It takes that one's place in both cells. A structure that was replaced didn't go on to the hybrids, in which it could be the lower.", "Only the nearest neighbours are listed, so longer bonds may be left out.", "Every value leaves out spin–orbit coupling, which in r²SCAN narrows the host's gap by 0.03 eV (1%). It is strong in the 5d shell of Ta, so any level or spin that involves that shell is less sure.", "The host was relaxed with its symmetry kept. On a coarser k-mesh that both codes took, VASP's gap with the supercell's PAW files differs from our DFT code's in HSE06 by −0.027 eV (−0.5%), and in DD-RSH-CAM by −0.045 eV (−0.7%). The conduction-band bottom is set by our DFT code's gap, so depths below it from VASP's cells would change by as much against VASP's own.", "DD-RSH-CAM's share of exact exchange comes from the electronic permittivity in r²SCAN, and wasn't made self-consistent. Fitted to the screening in the random-phase approximation on r²SCAN's bands, its inverse range is 1.51 Å⁻¹.", "The search can still miss a lower structure. In 91 settled defects of a random sample, twelve further random starting structures at each charge that they held lowered the least energy at some Fermi level by over 0.1 eV in 11, in r²SCAN's first supercell. The median of those falls was 0.4 eV (17% of the gap), and the largest 1.9 eV. Counting unstable charges too, 27 of 424 states fell by over 0.1 eV. This record's values include no such further random structures.", "At a charge of −2, the stage with random starts replaced the search's earlier state, for a gain of under 0.5 eV. That earlier state may not have gone on to any larger supercell or hybrid, where it could be the lower. ", "To scale any error here, 0.1 eV is 1.8% of this crystal's gap in HSE06. The tests and other runs of ours that the methods' notes cite mostly used earlier builds of the programs."], "on r²SCAN": ["Aligned by the mean electrostatic potential, HSE06's valence-band top lies 0.73 eV below r²SCAN's, and its conduction-band bottom 0.41 eV above r²SCAN's, whose gap is 4.57 eV with the supercell's settings. Unless it is said below, a deep level stays put while those edges move, so its depth changes by that edge's shift.", "With r²SCAN, VASP also relaxed the states that are stable or nearly so in a larger supercell, of 192 atoms whose images lie 14.3 Å apart, and corrected them likewise. That changed their energies by 0.00 eV at +1, 0.00 eV at 0, +0.02 eV at −1, +0.01 eV at −2, +0.03 eV at −3, −0.07 eV at −4 and 0.00 eV at −5. The results include those changes, while the structures and the relaxation that follows a capture are the first cell's. Any other charge takes the change of the nearest one that was repeated, or of that one's earlier structure where the larger cell chose another. Counting from the valence-band top, and with the structures that the larger cell chose, the first cell alone gave (+1/0) at 4.60 eV; (0/−1) at 4.89 eV; (−1/−2) at 5.00 eV; (−2/−3) at 5.01 eV; (−3/−5) at 5.26 eV.", "The level (−3/−5) takes more than one electron at once, but there the charge −4 lies 0.01 eV higher, so near that a negative U isn't shown.", "At a charge of +1, it has 7 O at 1.93 to 2.20 Å, where Hf had 7 O at 2.03 to 2.25 Å. At a charge of 0, with one unpaired electron and 72% of the atoms' spin on one Ta, it has 7 O at 2.00 to 2.24 Å, where Hf had 7 O at 2.03 to 2.25 Å. At a charge of −1, with two unpaired electrons and 69% of the atoms' spin on one Ta, it has 7 O at 2.08 to 2.27 Å, where Hf had 7 O at 2.03 to 2.25 Å. At a charge of −3, it has 5 O at 1.99 to 2.41 Å, where Hf had 7 O at 2.03 to 2.25 Å (of which 2 O are now 2.53 to 2.92 Å away), and lies 0.6 Å off the site, and 2 O atoms have moved 0.6 to 0.7 Å off their sites.", "These energies put the crystal 19 meV per atom above its competing phases of other formulas, which is within the functional's error, so it is taken as level with them, which narrows the chemical potentials' range or fixes them.", "At a charge of 0 the defect can capture a hole from the valence-band top, which frees 4.60 eV. The atoms then move, by 1.3 amu^½ Å in mass-weighted distance, and give 0.77 eV to phonons, so the emission peaks at 3.83 eV. Of that relaxation, 0.31 eV is the correction for the cell's size, mostly for the ions' polarisation beyond it. The motion and its forces are only those within the cell. By the forces that set off that motion, the phonons' mean energy is 76 meV, and so the Huang–Rhys factor is 10. That makes the band 0.57 eV wide at half its height in the cold, and 0.60 eV at 300 K. The two states' parabolas cross 4.8 eV up, which is the classical barrier to capture without light. Any error in HSE06's gap passes into these energies. Stiff modes rule the phonons' mean energy, so the Huang–Rhys factor is a lower bound. This isn't the light of a transition within Ta's own d or f shells, which wasn't calculated. The hole is taken from its band's edge, though by this method it first traps itself in this crystal, by 0.58 eV, which would lower the zero-phonon line by as much. In our tests of an earlier version of this method in GaN, emission peaks were 0.15 to 0.9 eV too low, or 4 to 26% of its gap.", "Where Ta has a partly filled d or f shell, its levels are less sure, since r²SCAN misplaces such a shell. At a charge of −5 the correction for the cell's size is 1.5 eV. It takes the charge as a point, and hasn't been tested here at so high a charge, so what rests on that state is less sure than usual. The search stops at a charge of −5, though the defect may have room for more electrons. So a level may be missing, and the formation energy too high where the Fermi level is high.", "O₂ is taken as no richer than at 1000 K and 1 bar, and all else is at 0 K. With the Fermi level less than 3.90 eV above the valence-band top, or less than 0.49 eV below the conduction-band bottom, its energy is below zero, so it would form until it had pushed the Fermi level back.", "By this method, the last electron at a charge of −5 is bound hardly more deeply, if at all, than one that traps itself in the perfect crystal, which gains 0.38 eV with its self-interaction avoided. So it may belong or pass to the host, and that charge may not be stable. The charges −1 and −2 are stable by 0.04 eV at most, which is within this method's error, so they may not all be stable. Its structure at a charge of −5 isn't described here, and may differ by bonds that are broken or made. HSE06 often makes so wide a gap too narrow, by a few tenths of an eV or, in the widest, by over 2 eV, so levels may lie further from one edge or both than is given, and one just inside the true gap may be missed. The edges' error also passes into the formation energies of charged states, and of those with a shallow or localised carrier.", "The chemical potentials rest on energies at 0 K in r²SCAN, by our DFT code, of the elements, the host and any competing phases, each relaxed within its symmetry and searched for lower magnetic states in small cells. Those phases were picked from lists of known and predicted crystals by earlier calculations and learned potentials' estimates, so one may have been missed. Unmeasured cells that seem to be only the host with a little of the guest weren't counted.", "The potentials depend on a compound of which our lists have no measured structure. If it isn't really so stable, the defect would usually cost less."], "on HSE06": ["Our DFT code then relaxed the perfect cell and eight of the defect's structures in HSE06, on the same lattice. The perfect cell's atoms moved by up to 0.02 Å, which gained 0.13 eV, and the defect's structures were given the same moves beforehand. The valence-band top and the gap of 5.74 eV are HSE06's by our DFT code for the crystal's own cell, whose atoms were relaxed likewise, but on a k-mesh and with its symmetry kept. That widened the gap by 0.03 eV.", "At each structure's end our DFT code searched for a lower electronic state, with the net spin free. The atoms were held in that search, so it can miss a state that is lower only once they have moved. For the states that count it found none more than 0.03 eV lower.", "With r²SCAN, VASP also relaxed the states that are stable or nearly so in a larger supercell, of 192 atoms whose images lie 14.3 Å apart, and corrected them likewise. That changed their energies by 0.00 eV at +1, 0.00 eV at 0, +0.02 eV at −1, +0.01 eV at −2, +0.03 eV at −3, −0.07 eV at −4 and 0.00 eV at −5. HSE06 wasn't run in that cell, and its energies at those charges are given the same changes. Any other charge takes the change of the nearest one that was repeated, or of that one's earlier structure where the larger cell chose another.", "As the Fermi level rises through the gap, the defect's charge goes from +1 to 0, then −1, then −2, then −3, then −4, then −5. (+1/0) lies 4.67 eV above the valence-band top and 1.06 eV below the conduction-band bottom. (0/−1) lies 5.08 eV above the valence-band top and 0.66 eV below the conduction-band bottom. (−1/−2) lies 5.08 eV above the valence-band top and 0.66 eV below the conduction-band bottom. (−2/−3) lies 5.24 eV above the valence-band top and 0.50 eV below the conduction-band bottom. (−3/−4) lies 5.25 eV above the valence-band top and 0.49 eV below the conduction-band bottom. (−4/−5) lies 5.43 eV above the valence-band top and 0.31 eV below the conduction-band bottom.", "Counting from the valence-band top, the study from r²SCAN's energies, in HSE06's gap of 5.71 eV on r²SCAN's structure, has (+1/0) at 4.60 eV; (0/−1) at 4.91 eV; (−1/−2) at 5.00 eV; (−2/−3) at 5.03 eV; (−3/−5) at 5.25 eV.", "At a charge of +1, it has 7 O at 1.91 to 2.20 Å, where Hf had 7 O at 2.04 to 2.26 Å. At a charge of 0, with one unpaired electron and 69% of the atoms' spin on one Ta, it has 7 O at 2.00 to 2.26 Å, where Hf had 7 O at 2.04 to 2.26 Å. At a charge of −1, with two unpaired electrons and 65% of the atoms' spin on one Ta, it has 7 O at 2.10 to 2.30 Å, where Hf had 7 O at 2.04 to 2.26 Å. At a charge of −3, it has 5 O at 1.97 to 2.44 Å, where Hf had 7 O at 2.04 to 2.26 Å (of which 2 O are now 2.54 to 2.92 Å away), and lies 0.6 Å off the site, and 2 O atoms have moved 0.6 to 0.7 Å off their sites.", "The defect's own relaxation in HSE06 gained 0.02 eV at +1, 0.01 eV at 0, 0.02 eV at −1, 0.03 eV at −2, 0.03 eV at −3, 0.03 eV at −4 and 0.03 eV at −5.", "At a charge of 0 the defect can capture a hole from the valence-band top, which frees 4.67 eV. The atoms then move, by 1.4 amu^½ Å in mass-weighted distance, and give 0.89 eV to phonons, so the emission peaks at 3.79 eV. Of that relaxation, 0.33 eV is the correction for the cell's size, mostly for the ions' polarisation beyond it. The motion and its forces are only those within the cell. By the forces that set off that motion, the phonons' mean energy is 78 meV, and so the Huang–Rhys factor is 11. That makes the band 0.62 eV wide at half its height in the cold, and 0.65 eV at 300 K. The two states' parabolas cross 4.0 eV up, which is the classical barrier to capture without light. Any error in HSE06's gap passes into these energies. Stiff modes rule the phonons' mean energy, so the Huang–Rhys factor is a lower bound. This isn't the light of a transition within Ta's own d or f shells, which wasn't calculated. This hybrid's light, as it's calculated here, wasn't checked against measurement.", "Where Ta has a partly filled d or f shell, its levels are less sure, since its starting structures and spins come from semilocal functionals, and a hybrid too can misplace such a shell. At a charge of −5 the correction for the cell's size is 1.6 eV. It takes the charge as a point, and hasn't been tested here at so high a charge, so what rests on that state is less sure than usual. The search stops at a charge of −5, though the defect may have room for more electrons. So a level may be missing where the Fermi level is high.", "The charges −1, −2, −3 and −4 are stable by 0.09 eV at most, which is within this method's error, so they may not all be stable. In the study in r²SCAN, the last electron at a charge of −4 and −5 is bound hardly more deeply, if at all, than one that traps itself in the perfect crystal, which gains 0.38 eV with its self-interaction avoided. So it may belong or pass to the host, and those charges may not be stable. HSE06 often makes so wide a gap too narrow, by a few tenths of an eV or, in the widest, by over 2 eV, so levels may lie further from one edge or both than is given, and one just inside the true gap may be missed."], "on DD-RSH-CAM": ["Our DFT code then relaxed the perfect cell and eight of the defect's structures in DD-RSH-CAM, on the same lattice. The perfect cell's atoms moved by up to 0.06 Å, which gained 0.25 eV, and the defect's structures were given the same moves beforehand. The valence-band top and the gap of 6.72 eV are DD-RSH-CAM's by our DFT code for the crystal's own cell, whose atoms were relaxed likewise, but on a k-mesh and with its symmetry kept. That widened the gap by 0.06 eV. DD-RSH-CAM's share of exact exchange falls from 100% at short range to 20% at long range, which is the inverse of the crystal's electronic permittivity, and is half way between at 0.3 Å. Where a band edge is made of d levels whose shell isn't full, DD-RSH-CAM's gap can be far too wide: by 1 to 3 eV in the monoxides from MnO to NiO (Liu et al., 2020, J. Phys.: Condens. Matter 32, 015502). In our tests it is 0.7 eV too wide in TiO₂, whose shell is empty, and in LiCoO₂, whose cobalt has no moment, it is 6.5 eV where HSE06 gives 4.2.", "At each structure's end our DFT code searched for a lower electronic state, with the net spin free. The atoms were held in that search, so it can miss a state that is lower only once they have moved. For the states that count it found none more than 0.03 eV lower.", "With r²SCAN, VASP also relaxed the states that are stable or nearly so in a larger supercell, of 192 atoms whose images lie 14.3 Å apart, and corrected them likewise. That changed their energies by 0.00 eV at +1, 0.00 eV at 0, +0.02 eV at −1, +0.01 eV at −2, +0.03 eV at −3, −0.07 eV at −4 and 0.00 eV at −5. DD-RSH-CAM wasn't run in that cell, and its energies at those charges are given the same changes. Any other charge takes the change of the nearest one that was repeated, or of that one's earlier structure where the larger cell chose another.", "As the Fermi level rises through the gap, the defect's charge goes from +1 to 0, then −1, then −2, then −4, then −5. (+1/0) lies 5.28 eV above the valence-band top and 1.44 eV below the conduction-band bottom. (0/−1) lies 5.68 eV above the valence-band top and 1.05 eV below the conduction-band bottom. (−1/−2) lies 5.80 eV above the valence-band top and 0.92 eV below the conduction-band bottom. (−2/−4) lies 5.91 eV above the valence-band top and 0.81 eV below the conduction-band bottom. It takes more than one electron at once, but there the charge −3 lies 0.05 eV higher, so near that a negative U isn't shown. (−4/−5) lies 6.17 eV above the valence-band top and 0.55 eV below the conduction-band bottom.", "Counting from the valence-band top, the study from r²SCAN's energies, in HSE06's gap of 5.7 eV, has (+1/0) at 4.60 eV; (0/−1) at 4.91 eV; (−1/−2) at 5.00 eV; (−2/−3) at 5.03 eV; (−3/−5) at 5.25 eV. That puts (+1/0) 1.11 eV, (0/−1) 0.80 eV, (−1/−2) 0.71 eV, (−2/−3) 0.68 eV and (−3/−5) 0.46 eV below HSE06's conduction-band bottom.", "At a charge of +1, it has 7 O at 1.91 to 2.23 Å, where Hf had 7 O at 2.04 to 2.30 Å. At a charge of 0, with one unpaired electron and 72% of the atoms' spin on one Ta, it has 7 O at 2.00 to 2.28 Å, where Hf had 7 O at 2.04 to 2.30 Å. At a charge of −1, with two unpaired electrons and 69% of the atoms' spin on one Ta, it has 7 O at 2.12 to 2.34 Å, where Hf had 7 O at 2.04 to 2.30 Å. At a charge of −4, with one unpaired electron and 63% of the atoms' spin on one Ta, it has 5 O at 2.08 to 2.31 Å, where Hf had 7 O at 2.04 to 2.30 Å (of which 2 O are now 2.65 to 3.18 Å away), and lies 0.6 Å off the site, and one O atom has moved 0.8 Å off its site.", "At a charge of −3 it can rearrange, but the best such structure that was found misses being stable by 0.05 eV where it comes nearest: it has 5 O at 1.98 to 2.49 Å, where Hf had 7 O at 2.04 to 2.30 Å (of which 2 O are now 2.58 to 2.90 Å away), and lies 0.6 Å off the site, and one O atom has moved 0.7 Å away from the defect's site.", "The defect's own relaxation in DD-RSH-CAM gained 0.03 eV at +1, 0.01 eV at 0, 0.04 eV at −1, 0.07 eV at −2, 0.08 eV at −3, 0.09 eV at −4 and 0.11 eV at −5.", "At a charge of 0 the defect can capture a hole from the valence-band top, which frees 5.28 eV. The atoms then move, by 1.5 amu^½ Å in mass-weighted distance, and give 0.98 eV to phonons, so the emission peaks at 4.30 eV. Of that relaxation, 0.34 eV is the correction for the cell's size, mostly for the ions' polarisation beyond it. The motion and its forces are only those within the cell. By the forces that set off that motion, the phonons' mean energy is 79 meV, and so the Huang–Rhys factor is 12. That makes the band 0.65 eV wide at half its height in the cold, and 0.69 eV at 300 K. The two states' parabolas cross 4.7 eV up, which is the classical barrier to capture without light. Any error in DD-RSH-CAM's gap passes into these energies. Stiff modes rule the phonons' mean energy, so the Huang–Rhys factor is a lower bound. This isn't the light of a transition within Ta's own d or f shells, which wasn't calculated. This hybrid's light, as it's calculated here, wasn't checked against measurement.", "Where Ta has a partly filled d or f shell, its levels are less sure, since its starting structures and spins come from semilocal functionals, and a hybrid too can misplace such a shell. At a charge of −5 the correction for the cell's size is 1.6 eV. It takes the charge as a point, and hasn't been tested here at so high a charge, so what rests on that state is less sure than usual. The search stops at a charge of −5, though the defect may have room for more electrons. So a level may be missing where the Fermi level is high.", "The charge −1 is stable by only 0.06 eV, which is within this method's error, so it may not be stable at all. In the study in r²SCAN, the last electron at a charge of −5 is bound hardly more deeply, if at all, than one that traps itself in the perfect crystal, which gains 0.38 eV with its self-interaction avoided. So it may belong or pass to the host, and that charge may not be stable."]}, "run_times": ["HSE06 single point, with a search for lower states, in our DFT code, 2 runs (96 atoms): 302 to 774 s each on 8 vCPUs (AMD EPYC).", "HSE06 relaxation, with a search for lower states, in our DFT code, 9 runs (96 atoms): 505 to 3,838 s each on 8 vCPUs (AMD EPYC, Intel Xeon).", "HSE06 band edges of the host in our DFT code (12 atoms): 17 s on 16 vCPUs (AMD EPYC).", "HSE06 relaxation of the host's own cell in our DFT code (12 atoms): 60 s on 8 vCPUs (Intel Xeon).", "HSE06 band edges of the host in our DFT code (12 atoms): 54 s on 8 vCPUs (Intel Xeon).", "DD-RSH-CAM single point, with a search for lower states, in our DFT code, 2 runs (96 atoms): 1,252 to 1,696 s each on 8 vCPUs (AMD EPYC, Intel Xeon).", "DD-RSH-CAM relaxation, with a search for lower states, in our DFT code, 9 runs (96 atoms): 1,147 to 13,925 s each on 8 vCPUs (AMD EPYC, Intel Xeon).", "DD-RSH-CAM band edges of the host in our DFT code (12 atoms): 31 s on 16 vCPUs (AMD EPYC).", "DD-RSH-CAM relaxation of the host's own cell in our DFT code (12 atoms): 119 s on 8 vCPUs (AMD EPYC).", "DD-RSH-CAM band edges of the host in our DFT code (12 atoms): 67 s on 8 vCPUs (AMD EPYC).", "HSE06 single point of a reference in our DFT code, 2 runs (1 to 2 atoms): 27 to 61 s each on 8 vCPUs (AMD EPYC).", "r²SCAN single point, with a search for lower states, in our DFT code, 7 runs (96 atoms): 56 to 351 s each on 8 vCPUs (AMD EPYC, Intel Xeon).", "r²SCAN single point of a reference in our DFT code, 2 runs (1 to 2 atoms): 4 to 7 s each on 8 vCPUs (AMD EPYC).", "G₀W₀ of the host in our DFT code (12 atoms): 27 s on 16 vCPUs (AMD EPYC).", "G₀W₀ of a doped supercell in our DFT code, 3 runs (96 atoms): 102 to 175 s each on 16 vCPUs (AMD EPYC, Intel Xeon)."]}